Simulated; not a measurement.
{"formula": "Bi4Te3", "space_group": "R-3m", "property": "phonon-limited electrical resistivity", "method": {"name": "An attempt at harmonic phonons and their coupling to the electrons by linear response in PBEsol, with spin–orbit coupling", "program": "dft", "known_error": "In our tests on 16 heavy metals it gave 0.6 to 1.3 times the measured resistivities, and typically 0.85 times."}, "notes": ["It's in PBEsol since the DFT code's linear response in r²SCAN doesn't take spin–orbit coupling."], "caution": "Some of these results are doubtful; see the notes after them.", "values": {"resistivity_300K_microohm_cm": null}, "structure": {"cell": {"a": 4.449, "c": 42.437}, "sites": [["Bi", "6c", 0, 0, 0.1472], ["Bi", "6c", 0, 0, 0.2863], ["Te", "3a", 0, 0, 0], ["Te", "6c", 0, 0, 0.4205]], "relaxed_in": "r²SCAN+rVV10", "starting_structure": "a measured one from the Crystallography Open Database"}, "ground_state": {"method": "r²SCAN+rVV10", "program": "dft", "energy_above_hull_meV_per_atom": 0, "magnetic_order": "none"}, "notes_on_the_results": {"notes": ["No value is given. On its mesh of k-points, and without spin–orbit coupling, PBEsol gives it a gap of about 0.6 eV, so the linear response wasn't started. The crystal may be a semiconductor, or a semimetal whose small pockets that mesh misses.", "The run wasn't on the structure given, but on the one to which it relaxes again in PBEsol without dispersion forces or spin–orbit coupling.", "The remaining notes are on the crystal's structure and ground state.", "The ground state's bands, in r²SCAN+rVV10, touch or overlap only slightly, and that functional can close a real gap."]}, "run_times": {"this_property": ["PBEsol single point (7 atoms, 49 k-points): 5 s on 4 vCPUs (AMD EPYC).", "PBEsol relaxation, 2 runs (7 atoms): 11 s (169 k-points, 6 steps) and 14 s (100 k-points, 7 steps) on 4 vCPUs (AMD EPYC).", "Together these used 2.0 vCPU-minutes."]}}